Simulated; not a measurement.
{"step": "MoH(CO)2* → Mo(CO)2* + H*", "face": "Mo(110)", "about": "Part of a network of reactions for the thermal atomic layer deposition of Mo on itself. The slab was cut from the crystal at rev-vdW-DF2's lattice (a = 3.149 Å), and is 6.7 Å thick, with its lowest 50% of atoms held. In rev-vdW-DF2's tests of this slab with Cl, CO and an adatom, a finer k-mesh than the energies' moved an energy of adsorption by up to 0.03 eV (1.5%), a wider cell (where the site was the same) by 0.02 eV (0.8%), and more held layers by 0.02 eV (0.9%), where the percentages are of those energies' mean size. ", "method": "Plane-wave PAW DFT in our DFT code. rev-vdW-DF2 made the structures and vibrations, from starts that learned potentials proposed, and r²SCAN+rVV10, optB88-vdW and RPBE are single points on those structures. optB88-vdW is close kin to rev-vdW-DF2, so their agreement shows little, and RPBE has no dispersion, so it binds large fragments too weakly. A star marks what is adsorbed. Each fragment is alone in its cell on a clean face, where a film that grows is crowded and rough. Energies are electronic, with no zero-point energy unless they say so. The slab is Mo64, with its lowest 32 atoms held, in a cell of 1.12 nm² by 22.5 Å, with a dipole correction. Its k-mesh is 2×2 shifted for structures and 3×3 for energies, which are extrapolated from a Gaussian smearing of 0.2 eV. Each energy had a search for lower electronic states. rev-vdW-DF2's also tested for a magnet, and the other methods have spin only where it found one. Wavenumbers are with the slab held still, so by the reduced mass the stretch of a bond to one of its atoms is too low, by up to about half where that atom is much the lighter. Reactants and products are each at their lowest found, and apart, from runs that aren't among those timed here. Atoms count as bonded within 1.22 times the sum of their covalent radii plus 0.1 Å, and hollows of different stacking aren't told apart.", "search": "The learned potential PET-MAD began 18 scans and 40 guesses with the bonds half made, and refined the lowest, which it also tried at 24 other places. Another learned potential climbed from 32 copies of the lowest tops. DFT tried 4 of the lowest paths, and a lower one may exist. Moves between sites and conformers are taken to be faster than the step. One calculator jumped between all these structures, which is the likely cause of any warning on its trajectory's energy.", "known_errors": ["Against 15 barriers of small molecules on Ru, Rh, Ir and NiAl, derived from measurements (three are those of functionals that match molecular beams, one of them RPBE), the mean absolute error was 0.41 eV (46% of the mean size) in rev-vdW-DF2, 0.50 (55%) in r²SCAN+rVV10, 0.35 (39%) in optB88-vdW and 0.16 (18%) in RPBE. On average rev-vdW-DF2 put the 7 from the gas 0.56 eV (77%) too low, the 5 splittings on the surface 0.29 eV (31%) too low and the 3 recombinations 0.28 eV (22%) too high. In rev-vdW-DF2, 29 differences between them of over 0.2 eV (0.87 on average) were 58% off, and 86% had the right sign. So rev-vdW-DF2 missed our pass mark (0.2 eV and 25%, with differences under 50% off and 85% right in sign). RPBE met it. Trends between faces are barely tested. No measured case had a halogen, a precursor or a large ligand, or was on Mo or a silicide.", "In all 26 whole reactions that were checked against tabulated enthalpies (of metal halides, carbonyls and RuO₄), all four methods put the way from the gaseous precursor to the film too far uphill, by a mean 1.6 to 1.9 eV a molecule (47% to 57% of the mean size). Their spread doesn't show this error, and how it's shared among the steps is unknown.", "A random 162 steps were searched again on PET-MAD alone, about three times as hard and from another seed. In rev-vdW-DF2 its top was over 0.1 eV lower (about 14% of a typical barrier) in 24, and that much higher in 11. Only 10 of the lower ones were converged saddles that lead to the products, and those were at most 0.5 eV lower.", "As a test of the program alone, VASP made r²SCAN+rVV10 single points on the same structures for 1099 steps of smaller fragments without spin. Its barriers differed from our DFT code's by a mean 0.004 eV (0.6% of their mean size), and by at most 0.03."], "outcome": "The top is a saddle that was converged on DFT's forces, with a negative curvature along its mode. DFT relaxations from its two sides gave the structures before and after it. Those could stop at 0.05 eV/Å, so either may be a shelf and no true minimum.", "top_above_the_reactants_eV": {"rev-vdW-DF2": 0.23, "r²SCAN+rVV10": 0.23, "optB88-vdW": 0.22, "RPBE": 0.29, "range": "0.07 eV, 29% of their mean size (0.01 eV without RPBE)"}, "reaction_energy_eV": {"rev-vdW-DF2": 0.03, "r²SCAN+rVV10": 0.03, "optB88-vdW": 0.02, "RPBE": 0.04, "range": "0.02 eV, of values near zero (0.01 eV without RPBE)", "signs": "too near zero to tell"}, "rates": {"about": "By transition-state theory, at kT/h over the highest in free energy of the top and the two sides, with no tunnelling, diffusion or count of equivalent paths. Where two fragments meet, a constant is per site, and is to be multiplied by both coverages. The adsorbate's atoms vibrate harmonically on a rigid slab, with imaginary modes and those under 50 cm⁻¹ raised to that, which understates the entropy of what is loosely bound.", "°C": [200, 300, 400], "forward": {"rev-vdW-DF2_zero_point_change_to_the_top_eV": -0.04, "rev-vdW-DF2_prefactor_over_the_top_at_300_°C_per_s": "1.0e+13", "log10_rate_constant_per_s": {"rev-vdW-DF2": [10.9, 11.3, 11.6], "r²SCAN+rVV10": [10.9, 11.3, 11.6], "optB88-vdW": [11.0, 11.4, 11.7], "RPBE": [10.2, 10.8, 11.1], "range": [0.8, 0.6, 0.6], "range_without_RPBE": [0.1, 0.1, 0.1]}}, "backward": {"rev-vdW-DF2_zero_point_change_to_the_top_eV": -0.04, "rev-vdW-DF2_prefactor_over_the_top_at_300_°C_per_s": "1.6e+13", "log10_rate_constant_per_s": {"rev-vdW-DF2": [11.4, 11.7, 12.0], "r²SCAN+rVV10": [11.5, 11.8, 12.1], "optB88-vdW": [11.4, 11.7, 12.0], "RPBE": [10.9, 11.3, 11.6], "range": [0.6, 0.5, 0.5], "range_without_RPBE": [0.1, 0.1, 0.1]}}}, "in_rev-vdW-DF2": {"apart": {"MoH(CO)2*": "Mo to 4 Mo; C to 3 Mo (×2); O to 1 Mo; H to 1 Mo", "Mo(CO)2*": "Mo to 4 Mo; C to 3 Mo (×2); O to 1 Mo (×2)", "H*": "H to 3 Mo"}, "along_the_path": {"before": {"eV_against_the_top_on_the_structures_mesh": -0.14, "parting_Mo1–H6_Å": 1.96, "bonded": "Mo to 4 Mo; C to 3 Mo (×2); O to 1 Mo; H to 2 Mo"}, "top": {"eV_against_the_top_on_the_structures_mesh": 0.0, "parting_Mo1–H6_Å": 2.82, "bonded": "Mo to 4 Mo; C to 3 Mo (×2); O to 2 Mo; H to 2 Mo"}, "after": {"eV_against_the_top_on_the_structures_mesh": -0.2, "parting_Mo1–H6_Å": 3.69, "bonded": "Mo to 4 Mo; C to 3 Mo (×2); O to 2 Mo; H to 3 Mo"}}, "at_the_top": {"bonds_to_the_slab_Å": {"Mo1–Mo(s)": [2.34, 2.68, 3.01, 3.09], "C2–Mo(s)": [2.06, 2.33, 2.35], "C4–Mo(s)": [2.1, 2.34, 2.41], "O5–Mo(s)": [2.15, 2.47], "H6–Mo(s)": [1.88, 1.95]}, "own_bonds_Å": {"Mo1–C2": 2.31, "Mo1–O3": 2.06, "C2–O3": 1.31, "Mo1–C4": 2.07, "C4–O5": 1.34}, "bader_charge_e": -2.06, "bader_charges_e": {"Mo1": 0.76, "C2": -0.07, "O3": -1.07, "C4": -0.18, "O5": -1.08, "H6": -0.41}, "work_function_eV": {"clean": 4.84, "with_it": 4.75}, "d_band_centre_of_the_bonded_atoms_when_clean_eV": -0.21, "largest_move_of_a_slab_atom_Å": 0.14, "wavenumbers_cm-1": "305i 104 130 146 175 214 243 294 313 361 370 404 457 495 964 1095 1198 1304", "structure_Å": "Mo1 0.00 0.00 2.01; C2 0.68 -2.16 1.56; O3 0.95 -1.67 2.74; C4 -1.99 0.29 1.50; O5 -3.27 0.14 1.85; H6 0.36 2.72 1.36; Mo(s) 1.12 1.54 0.12; Mo(s) 2.05 -1.00 0.05; Mo(s) -1.60 1.66 -0.04; Mo(s) -0.74 -1.07 0.06; Mo(s) 0.25 -3.57 0.12; Mo(s) -3.40 -1.04 0.07; Mo(s) -4.38 1.53 0.13; Mo(s) 0.21 4.13 0.03"}}, "run_times": ["a search for a fragment's poses with the learned potential PET-MAD (70 atoms): 444 s on 16 vCPUs (AMD EPYC).", "a search for a step's saddles with the learned potential PET-MAD (70 atoms): 450 s on 16 vCPUs (AMD EPYC).", "rev-vdW-DF2 search for a saddle and its ends in our DFT code, with the learned potential PET-MAD choosing the steps, 2 runs (70 atoms): 938 to 1,042 s each on 16 vCPUs (Intel Xeon).", "rev-vdW-DF2 relaxation of a slab in our DFT code (64 atoms): 29 s on 16 vCPUs (AMD EPYC).", "rev-vdW-DF2 single point on a slab in our DFT code, with a search for lower electronic states, 3 runs (64 to 70 atoms): 19 to 934 s each on 16 vCPUs (AMD EPYC, Intel Xeon).", "r²SCAN+rVV10 single point on a slab in our DFT code, with a search for lower electronic states, 2 runs (64 to 70 atoms): 123 s each on 16 vCPUs (AMD EPYC).", "optB88-vdW single point on a slab in our DFT code, with a search for lower electronic states, 2 runs (64 to 70 atoms): 37 to 179 s each on 16 vCPUs (AMD EPYC, Intel Xeon).", "RPBE single point on a slab in our DFT code, with a search for lower electronic states, 2 runs (64 to 70 atoms): 32 to 55 s each on 16 vCPUs (AMD EPYC, Intel Xeon).", "searches for saddles and their ends with a learned potential, and not DFT (70 atoms): 21 s on one shared H100.", "rev-vdW-DF2 force constants of an adsorbate by finite differences in our DFT code (70 atoms): 1,045 s on 16 vCPUs (Intel Xeon)."]}